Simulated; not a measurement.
{"formula": "Rh7Pt3", "space_group": "C2/m", "property": "optical response and colour of a metal", "method": {"name": "r²SCAN", "program": "dft", "known_error": "In our tests on 21 metals, its reflectance near 633 nm missed the measured one by 4 percentage points in the median, but by 19 to 28 in copper, TiN and AuAl₂, and in an earlier test by 38 in VN."}, "notes": ["The spectrum is that of independent particles, without local fields or spin–orbit coupling. The free electrons' damping isn't calculated, but taken as 0.1 eV. The transitions between bands are smeared by 0.1 eV, and their lifetimes, which would smooth peaks and dips, are left out.", "A reflectance is a flat surface's at normal incidence, and the colour is that of its mirror reflection in daylight. They and ε are means over polarisations. The film is free-standing and has that mean ε, and the sunlight is AM1.5G. The sphere is far smaller than the wavelength, and a value for a range is a mean over photon energy. The dip is the lowest clear local minimum from 390 to 750 nm, and its place is only rough.", "The lowest plasmon is taken as the first energy at which ε₁ rises through zero with an ε₂ under 2, or under 5 if that zero is sharp. The strongest peak of energy loss can lie far higher. Over 8 eV ε₁ often grazes zero, so the plasmon can be many eV wide, and another zero could have counted. Its energy hasn't been tested against measurement."], "values": {"unscreened_plasma_energy_of_free_electrons_eV": 8.35, "least_unscreened_plasma_energy_over_polarisations_eV": 7.91, "polarisation_of_plasmon_and_onset": "none, as they are those of the mean ε", "lowest_plasmon_eV": 8.55, "interband_onset_eV": null, "reflectance_percent": {"450 nm": 77, "550 nm": 81, "633 nm": 82, "650 nm": 82}, "permittivity_at_633_nm": {"ε1": -34, "ε2": 29}, "dip_in_reflectance": {"wavelength_nm": 400, "reflectance_percent": 74}, "interband_ε2": {"0.5 eV": 100, "0.75 eV": 68, "1 eV": 56, "1.25 eV": 47, "1.5 eV": 41, "2 eV": 27, "3 eV": 14, "5 eV": 3.9}, "plasmonic_quality_−ε1/ε2_at_633_nm": 1.2, "colour_CIELAB": {"L*": 92, "a*": 0, "b*": 3, "C*": 3}, "sunlight_absorbed_by_an_opaque_piece_percent": 17, "daylight_through_a_10_nm_film_percent": 12, "width_of_hyperbolic_range_eV": 0.0, "absorption_of_a_small_sphere_in_water_um2_per_um3": {"400 to 700 nm": 7.1, "700 to 1350 nm": 1.5}, "mean_interband_ε2_from_800_to_2500_nm": 58}, "structure": {"cell": {"a": 13.858, "b": 3.84, "c": 5.434, "beta": 101.31}, "sites": [["Rh", "2a", 0, 0, 0], ["Rh", "4i", 0.2004, 0, 0.5986], ["Rh", "4i", 0.3997, 0, 0.6988], ["Rh", "4i", 0.4014, 0, 0.2008], ["Pt", "2c", 0, 0, 0.5], ["Pt", "4i", 0.1985, 0, 0.101]], "relaxed_in": "r²SCAN", "starting_structure": "a calculated one from the Alexandria database"}, "ground_state": {"method": "r²SCAN", "program": "dft", "energy_above_hull_meV_per_atom": 3, "magnetic_order": "none"}, "notes_on_the_results": {"notes": ["The free electrons' plasma energy is 8.35 eV (8.6 nearly perpendicular to the ab plane, 8.5 along b and 7.9 at 5° from a). With the transitions between bands, the lowest plasmon lies at 8.55 eV, where the mean ε₁ rises through zero and ε₂, with the free electrons' part, is 2.0.", "The mean ε₂ of the transitions between bands is already over 1 at 0.3 eV, the lowest energy that is looked at, so no onset is given. A clear window, in which it stays under 1 just above the plasmon, is looked for only where the plasmon lies under 5 eV.", "The absorption of a small sphere of it in water has no strong, clear peak between 0.5 and 5 eV, but rises to 106 μm² per μm³ by 5 eV. The sphere's plasmon needs ε₁ near −3.5 and a small ε₂."]}, "run_times": {"this_property": ["r²SCAN single point with independent-particle optics (10 atoms, 450 k-points, 185 bands, k·p interpolation between the k-points): 1.8 min on 16 vCPUs (AMD EPYC)."]}}